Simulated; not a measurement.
{"formula": "BaAgP3O9", "space_group": "P2_12_12_1", "property": "point defect", "of": {"defect": "Ba vacancy"}, "method": {"name": "r²SCAN supercell at one k-point, searched from several starting structures in PBEsol, corrected for its size, and set against HSE06's band edges", "program": "VASP 6.6.1, with our DFT code for the band edges and the permittivity, and pydefect 0.10.1 for the correction", "known_error": "This sort of defect wasn't checked systematically, but donors' levels deeper than 0.1 eV were 0.4 eV from measured ones on average, and anion vacancies' 0.6 eV; formation energies were 0.5 eV off for Schottky and Frenkel pairs, nearly all in halides, and a like calculation of neutral oxygen vacancies was 0.8 eV off."}, "notes": ["Charges from +2 to −2 were calculated, in a supercell of 112 atoms whose images lie 11.8 Å apart. There, at one mean-value k-point, away from Γ, VASP relaxed 42 defect structures with PBEsol, and then, with r²SCAN, the best at each charge that the defect held. A relaxation stops, often at its first step in the second functional, once it is predicted to gain under 4 meV more in the first or 8 meV in the second, and that gain is counted. One that runs out of steps may have up to 50 meV left. The size correction (after Kumagai and Oba) uses a static permittivity of 6.3 to 7.2 by axis.", "The remaining notes are on the crystal's structure and ground state.", "r²SCAN puts Cu's and Ag's filled d levels too high, so such a compound's gap is typically 0.8 to 1.5 eV too narrow, and can close."], "caution": "Some of these results are doubtful; see the notes after them.", "values": {"stable_charges": null, "transition_levels": null, "formation_energy_with_fermi_level_at_valence_band_top_eV": null, "formation_energy_with_fermi_level_in_mid_gap_eV": null}, "structure": {"cell": {"a": 5.91, "b": 11.113, "c": 12.358}, "sites": [["Ag", "4a", 0.1029, 0.0166, 0.3665], ["Ba", "4a", 0.0958, 0.3904, 0.4187], ["P", "4a", 0.0896, 0.2956, 0.6854], ["P", "4a", 0.1055, 0.6537, 0.6432], ["P", "4a", 0.1113, 0.9138, 0.6317], ["O", "4a", -0.0075, 0.0627, 0.9308], ["O", "4a", 0.0139, 1.001, 0.5526], ["O", "4a", 0.0837, 0.1797, 0.763], ["O", "4a", 0.0766, 0.4021, 0.7732], ["O", "4a", 0.1062, 0.7815, 0.5806], ["O", "4a", 0.1154, 0.7979, 0.886], ["O", "4a", 0.1633, 0.0587, 0.1796], ["O", "4a", 0.1733, 0.3673, 0.1978], ["O", "4a", 0.1886, 0.6994, 0.1287]], "relaxed_in": "r²SCAN", "starting_structure": "a measured one from the Crystallography Open Database"}, "ground_state": {"method": "r²SCAN", "program": "our DFT code", "energy_above_hull_meV_per_atom": 0, "magnetic_order": "none"}, "notes_on_the_results": {"notes": ["The band edges are HSE06's, by our DFT code, 5.1 eV apart. Aligned by the mean electrostatic potential, HSE06's valence-band top lies 1.03 eV below r²SCAN's, and its conduction-band bottom 0.46 eV above r²SCAN's, whose gap is 3.65 eV with the supercell's settings. Unless it is said below, a deep level stays put while those edges move, so its depth changes by that edge's shift.", "The defect's levels aren't settled, since at a charge of +1 and 0 a run didn't finish or didn't settle.", "The study goes on without counting those runs of the defect, so none of the numbers below is settled. That leaves no calculated state at a charge of +1 and 0, though one there may be stable. It may lie far lower, so any formation energy below may be far too high, and any charge beyond those that were calculated is a guess. As the Fermi level rises through the gap, the defect's charge goes from 0 to −1, then −2. (0/−1) isn't settled: at a charge of 0, a state that holds its hole may be missing. (−1/−2) lies 2.52 eV above the valence-band top and 2.61 eV below the conduction-band bottom: its hole traps itself on a single Ag (one with 3 O neighbours). That comes from the closed shell's own orbital, counted from the band edge, which avoids the self-interaction that spreads such a carrier. This level moves with that edge, so HSE06's shift is no part of its depth. It isn't known whether the defect can turn positive.", "At a charge of −2, its 8 nearest O (at first 2.71 to 3.06 Å away) move by 0.1 to 0.4 Å outwards. At a charge of −1 the defect has the trapped hole. 79% of its orbital is on one Ag. The Ag's 3 bonds to O, of 2.27 to 2.43 Å, shorten by between 0.14 and 0.20 Å.", "Formation energy, not settled: −0.92 eV with the Fermi level in mid-gap (1.44 eV or less at the valence-band top and −6.05 eV at the conduction-band bottom), under the conditions of growth that favour the defect most, with a chemical potential, counted from the element at 0 K, of −8.50 eV for Ba, in equilibrium with O₂ gas at 1000 K and 1 bar, solid AgPO₃ from the Materials Project and solid Ba₂P₆O₁₇ from the Materials Project. Under the conditions that favour it least, it costs 0.95 eV more. Where the energy is below zero, the defect would form until it had moved the Fermi level.", "At a charge of −1 the defect can capture an electron from the conduction-band bottom, which frees 2.61 eV. Its luminescence isn't settled, since its levels aren't, so these numbers are only for information. The atoms then move, by 5.8 amu^½ Å in mass-weighted distance, and give 1.27 eV to phonons, so the emission peaks at 1.34 eV. Of that relaxation, 0.35 eV is the correction for the cell's size, mostly for the ions' polarisation beyond it. The motion and its forces are only those within the cell. By the forces that set off that motion, the phonons' mean energy is 70 meV, and so the Huang–Rhys factor is 18. That makes the band 0.70 eV wide at half its height in the cold, and 0.75 eV at 300 K. The two states' parabolas cross 0.35 eV up, which is the classical barrier to capture without light. Any error in HSE06's gap passes into these energies.", "At a charge of +2, +1 and 0 at least one starting structure didn't settle, or rearranged the whole cell, and is left out. At a charge of 0 or above, the vacancy's holes can bond the anions around it in many ways. So further starting structures brought those anions together, or moved one towards the empty site. The most promising new structures, if any, were also relaxed in r²SCAN, and count where it finds them clearly lower. A still lower one isn't ruled out."]}, "run_times": {"this_property": ["Our DFT code, r²SCAN single point (56 atoms, 12 k-points): 60 s on 4 vCPUs (AMD EPYC).", "Our DFT code, HSE06 single point with band energies (56 atoms, 8 k-points, bands at 1 k-point): 4.8 min on 32 vCPUs (AMD EPYC).", "Our DFT code, r²SCAN single point with band energies (56 atoms, 45 k-points, bands at 4 k-points): 41 s on 16 vCPUs (AMD EPYC).", "Our DFT code, r²SCAN DFPT Γ-point phonons, permittivity and Born charges with their ground state (56 atoms, 12 k-points, further k-points of its own for the field's response): 6.8 min on 16 vCPUs (AMD EPYC).", "pydefect, finite-size charge corrections, 20 runs: 2 to 4 s each on 4 vCPUs (AMD EPYC), summing to 52 s.", "Its runs, timed or not, include those on the perfect crystal, and any on an element, but not those behind its hull of competing phases."]}}